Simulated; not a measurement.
{"formula": "LiBaPuO5", "space_group": "C2/c", "property": "effective masses", "method": {"name": "r²SCAN without spin–orbit coupling or phonons, as the bare bands' conductivity masses, averaged over each edge's carriers at 300 K", "program": "The DFT code and BoltzTraP2 26.3.1", "known_error": "We have no test on magnets or on bands as narrow as its electrons', whose masses depend strongly on the functional, and whose real carriers often hop as small polarons."}, "notes": ["A carrier's mass is the harmonic mean over directions.", "The distance to the next band is the least at one k-point, among the states within 0.1 eV of the edge.", "The moments are held in their order, which a real crystal may have lost at 300 K. Another order, even of nearly the same energy, can halve or double a heavy mass.", "Values are capped at 50 mₑ. A heavier mass is only rough, and the interpolation's noise can make it far too light.", "In reality an actinide's 5f bands are much changed by spin–orbit coupling and by correlation, which are left out, so the figures for any edge that is made of them are only a rough guide.", "Coordinates of k are in the reciprocal axes of the conventional cell.", "The remaining notes are on the crystal's structure and ground state.", "A partly filled 5f shell has several states in r²SCAN, and a calculation can end in one that is up to 0.1 eV per atom above the lowest, with another gap and another ranking of the magnetic orders.", "r²SCAN puts the filled 5f levels of plutonium too high and the empty ones too low, so the real gap may be much wider than r²SCAN's, as it was by 1.5 to 2 eV in our tests of three dioxides.", "With spin–orbit coupling a gap in r²SCAN is usually too narrow, so it needn't be nearer the real one than the gap without.", "r²SCAN can choose the wrong magnetic order, or give one to a crystal that really has none."], "caution": "Some of these results are doubtful; see the notes after them.", "values": {"electron_mass_mₑ": 5.2, "electron_masses_by_direction_mₑ": {"at 3° from c": 2.2, "at 3° from the normal to the bc plane": 8.9, "along b": "over 50"}, "electron_density_of_states_mass_mₑ": 7.9, "effective_density_of_conduction_states_at_300_K_per_cm3": 5.5e+20, "conduction_bottom_at": "Γ", "distance_to_the_next_conduction_band_of_its_spin_eV": 0.02, "hole_mass_mₑ": 2.4, "hole_masses_by_direction_mₑ": {"normal to the bc plane": 1.4, "along b": 2.5, "along c": 8.3}, "hole_density_of_states_mass_mₑ": 2.9, "effective_density_of_valence_states_at_300_K_per_cm3": 1.3e+20, "valence_top_at": "zone-boundary point k = (0, 1, 0)", "distance_to_the_next_valence_band_of_its_spin_eV": 0.2}, "structure": {"cell": {"a": 7.117, "b": 9.687, "c": 8.037, "beta": 113.37}, "sites": [["Li", "4e", 0, 0.3034, 0.25], ["Ba", "4e", 0, 0.6679, 0.25], ["Pu", "4a", 0, 0, 0], ["O", "4e", 0, 0.9347, 0.25], ["O", "8f", 0.0863, 0.1881, 0.0864], ["O", "8f", 0.2182, 0.444, 0.4141]], "relaxed_in": "r²SCAN", "starting_structure": "a calculated one from the Alexandria database"}, "ground_state": {"method": "r²SCAN", "program": "dft", "energy_above_hull_meV_per_atom": 33, "magnetic_order": "antiferromagnetic"}, "notes_on_the_results": {"notes": ["Electrons, whose edge lies at Γ: 2.21 mₑ at 3° from c, 8.92 at 3° from the normal to the bc plane and 89 along b, with a harmonic mean of 5.21. Their density-of-states mass, with all bands and valleys, is 7.86 mₑ. At the edge's own wavevector, the next band of its spin lies 0.12 eV higher. Among the states within 0.1 eV of the edge, that vertical distance falls to about 0.02 eV.", "The gap of these bands, 1.80 eV, is well under HSE06's, 3.12, so their edges may be other states than the real ones, or have other shapes.", "The remaining notes are on the crystal's structure and ground state.", "The ground state's moments on plutonium are the spins alone, without the orbital moments that spin–orbit coupling brings. The real moments on plutonium, and their order, may be quite different, or they may vanish."]}, "run_times": {"this_property": ["r²SCAN single point with band energies, 5 runs (16 atoms, 180 k-points, spin-polarised): from 46 s (bands at 123 k-points) to 2.0 min (bands at 320 k-points) on 16 vCPUs, summing to 7.2 min.", "BoltzTraP2, band interpolation and Boltzmann transport (16 atoms, 18 bands, 515 irreducible k-points): 16 s on 4 vCPUs (AMD EPYC).", "Together these used 2.0 vCPU-hours."]}}